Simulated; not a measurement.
{"formula": "PbYSbI2", "space_group": "P3m1", "property": "refractive index and optical absorption", "method": {"name": "r²SCAN with spin–orbit coupling, by independent particles, with the shift that would give HSE06's gap without the coupling, and without excitons, local fields or phonons", "program": "dft", "known_error": "In our tests it missed 15 measured gaps of compounds of Tl, Pb or Bi by 0.4 eV on average, mostly too low, and eight refractive indices were 4% too high."}, "notes": ["Each transition is smeared by 0.1 eV, which limits how well an onset is placed.", "Local fields would lower the index and the absorption most for light polarised perpendicular to its layers. In our tests on four layered semiconductors, that index less the one within the layers was 0.2 to 0.6 too high, so a large birefringence may be half the real one, and a small one many times too small or of the wrong sign.", "In our tests on five halides of Tl or Pb, HSE06's gap with the coupling was 0.4 to 1.0 eV narrower than the measured one.", "The remaining notes are on the crystal's structure and ground state.", "Without spin–orbit coupling, the gap in r²SCAN+rVV10 of a compound of Pb, Bi or Po can be far wider than the real one, as it is in PbTe and Bi₂Te₃.", "With spin–orbit coupling a gap in r²SCAN+rVV10 is usually too narrow, so it needn't be nearer the real one than the gap without."], "caution": "Some of these results are doubtful; see the notes after them.", "values": {"refractive_index_at_long_wavelengths": 3.01, "electronic_permittivity": 9.08, "refractive_index_at_589_nm": 3.86, "refractive_index_at_589_nm_by_polarisation": {"across c": 4.01, "along c": 3.54}, "birefringence_at_long_wavelengths": 0.088, "birefringence_at_589_nm": 0.469, "abbe_number": null, "onset_of_direct_absorption_at_1_per_μm_eV": 1.87, "onset_above_band_gap_eV": 0.47, "onset_of_direct_absorption_at_10_per_μm_eV": 2.27, "direct_absorption_at_589_nm_per_μm": 6.0, "efficiency_of_an_ideal_solar_cell_0.5_μm_thick_by_direct_absorption_percent": 17.8}, "structure": {"cell": {"a": 4.42, "c": 10.829}, "sites": [["Pb", "1a", 0, 0, 0], ["Y", "1b", "1/3", "2/3", 0.3311], ["Sb", "1c", "2/3", "1/3", 0.1788], ["I", "1a", 0, 0, 0.5054], ["I", "1b", "1/3", "2/3", 0.8127]], "relaxed_in": "r²SCAN+rVV10", "starting_structure": "a calculated one from the Open Quantum Materials Database"}, "ground_state": {"method": "r²SCAN+rVV10", "program": "dft", "energy_above_hull_meV_per_atom": 72, "magnetic_order": "none"}, "notes_on_the_results": {"notes": ["Every transition is moved up by 0.38 eV, which without the coupling would make the least direct gap 2.38 eV, as in HSE06. The coupling narrows r²SCAN's least direct gap by 0.56 eV, to 1.45 eV, which the shift makes 1.83 eV. It narrows r²SCAN's band gap by 0.17 eV, and the same change turns the 1.57 eV in HSE06 into 1.40 eV.", "The absorption at 589 nm is rough: near that height above the edge, a sum on this k-mesh without the coupling can give over three times the converged absorption. The absorption that is given below without the coupling is the converged one.", "Some polarisation reaches 1 per μm at 1.84 eV, and at 2.17 eV all of them do, a spread of 0.33 eV. By axis, it is first reached at 1.84 eV across c and 2.17 eV along c.", "Up to 9 eV, the mean ε₂, smoothed by 0.1 eV, has peaks of 14 at 3.4 eV and 3.9 at 8.3 eV.", "Light of 589 nm lies above the direct gap, so the index there is the real part of a complex one, which we haven't tested and which can change fast with the wavelength. The mean index rises by 0.3555 from 656 to 486 nm, for an Abbe number of 8.0, which doesn't count, since the crystal absorbs at or near those wavelengths.", "Sunlight (AM1.5G) offers 32.9 mA/cm² above the band gap of 1.40 eV, of which a film 500 nm thick on a mirror, with no reflection at its front, absorbs 17.8 by direct transitions. With only the radiative loss of a perfect absorber with that gap, a film's efficiency would be 17.8%. With so indirect a gap a real film also absorbs with a phonon's help, as silicon does, and could be far more efficient.", "Without the coupling, by the same functional and shift, absorption would reach 1 per μm at 2.48 eV, which is 0.91 eV above its band gap of 1.57 eV; the index at 589 nm would be 3.43; a film's efficiency would be 7.6%."]}, "run_times": {"this_property": ["r²SCAN single point, 2 runs (5 atoms): 9 s (75 k-points) and 15 s (243 k-points) on 4 vCPUs (Intel Xeon).", "r²SCAN single point with band energies, 2 runs (5 atoms, 75 k-points): 11 s (bands at 12 k-points) and 18 s (bands at 59 k-points) on 4 vCPUs (Intel Xeon).", "HSE06 single point (5 atoms, 72 k-points): 25 s on 16 vCPUs (Intel Xeon).", "r²SCAN+SOC single point with band energies (5 atoms, 75 k-points, with a search for the band edges over many further k-points): 6 s on 16 vCPUs (Intel Xeon).", "r²SCAN+SOC single point with independent-particle optics (5 atoms, 144 k-points, 9,216-point k-mesh for the optics, 148 bands): 8.2 min on 16 vCPUs (Intel Xeon).", "r²SCAN single point with independent-particle optics (5 atoms, 144 k-points, 9,216-point k-mesh for the optics, 74 bands): 72 s on 16 vCPUs (Intel Xeon).", "r²SCAN single point with independent-particle optics (5 atoms, 144 k-points, 74 bands, k·p interpolation between the k-points): 40 s on 4 vCPUs (Intel Xeon).", "Together these used 2.7 vCPU-hours."]}}